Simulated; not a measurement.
{"formula": "ZrTeS4", "space_group": "C2/m", "property": "one free layer's structure and bands, and the energy to peel it off the crystal", "method": {"name": "r²SCAN+rVV10, with HSE06 for the gap that is marked so", "program": "dft", "known_error": "In our tests its exfoliation energies lay within the wide scatter of measurements for three crystals and 35% under the one measurement for a fourth, the gaps of 11 monolayers were on average a fifth narrower than tunnelling spectra give on a substrate (which itself narrows them), and the ionisation energies of three dichalcogenides were within 0.15 eV of the usual values on a substrate, so that with the narrow gaps their affinities came out 0.4 to 0.6 eV too large, while wide-gap BN's ionisation energy was 1.5 eV too small. Those tests were all without HSE06."}, "notes": ["X lies along the layer's a, and Y along its b.", "The layer's other figures leave out spin–orbit coupling.", "The shortest contact between the crystal's layers is S–S.", "The layer was relaxed with about 14 Å of vacuum between its images, keeping its symmetry, and wasn't tested for distortions or unstable vibrations. Its cell is converged to about 0.3% by its stress, with any steps made between relaxations in fixed cells.", "The space group and the ground state are the bulk crystal's, as are the sizes of the errors in the later notes, though their warnings about the method hold for the layer too.", "The remaining notes are on the crystal's structure and ground state.", "Without spin–orbit coupling, a narrow gap in r²SCAN+rVV10 of a compound of Sb, Te, Hg or Tl can be too wide as well as too narrow."], "caution": "Some of these results are doubtful; see the notes after them.", "structure": {"free_layer": {"layer_group_in_its_standard_setting": "p2/m11", "cell": {"a": 3.725, "b": 6.569, "gamma": 90.0}, "columns": ["element", "x", "y", "height_Å"], "atoms": [["Zr", 0.0, 0.0, 0.0], ["Te", 0.5, 0.5, 0.0], ["S", 0.0, 0.3224, -1.476], ["S", 0.5, 0.8366, -1.429], ["S", 0.5, 0.1634, 1.429], ["S", 0.0, 0.6776, 1.476]], "relaxed_in": "r²SCAN+rVV10"}, "bulk_crystal": {"cell": {"a": 13.362, "b": 3.725, "c": 6.569, "beta": 118.94}, "sites": [["Zr", "2a", 0, 0, 0], ["Te", "2d", 0, 0.5, 0.5], ["S", "4i", 0.1266, 0, 0.802], ["S", "4i", 0.378, 0, 0.7164]], "relaxed_in": "r²SCAN+rVV10", "starting_structure": "a calculated one from the Alexandria database"}}, "values": {"exfoliation_energy_meV_per_Å2": 17.1, "exfoliation_energy_meV_per_atom": 70, "layer_band_gap_eV": 1.43, "layer_gap_is_direct": null, "layer_least_direct_gap_eV": 1.46, "layer_least_direct_gap_at": "Y", "layer_band_gap_hse06_eV": 1.79, "layer_band_gap_with_spin_orbit_eV": 1.35, "layer_ionisation_energy_eV": 6.21, "layer_electron_affinity_eV": 4.78, "layer_magnetic_order": "none", "layer_thickness_between_outermost_nuclei_Å": 2.95, "layer_strain_when_freed_percent": 0.0, "layer_spacing_in_the_crystal_Å": 5.85, "shortest_contact_between_layers_Å": 3.58}, "ground_state": {"method": "r²SCAN+rVV10", "program": "dft", "energy_above_hull_meV_per_atom": 104, "magnetic_order": "none"}, "notes_on_the_results": {"notes": ["The layer's gap comes out indirect, with its valence top at Y and its conduction bottom at X, but by under 0.1 eV, too little for the method to settle.", "In HSE06, by the DFT code, at the same positions and without spin–orbit coupling, the layer's gap is 1.79 eV, direct or nearly so. The crystal's gap in HSE06 is 1.41 eV.", "In the DFT code's r²SCAN+rVV10, the layer's gap is 1.35 eV with spin–orbit coupling and 1.44 eV without."]}, "run_times": {"this_property": ["r²SCAN+rVV10 single point, 12 runs (6 atoms): from 9 s to 10 s (both of those: 120 k-points) on 4 vCPUs (Intel Xeon), summing to 1.9 min.", "r²SCAN+rVV10 relaxation in a fixed cell, 3 runs (6 atoms, 24 k-points, cell with vacuum): from 15 s to 20 s (both of those: 5 steps) on 4 vCPUs (Intel Xeon), summing to 54 s.", "r²SCAN+rVV10 single point with band energies, 2 runs (6 atoms, 24 k-points, bands at 68 k-points, cell with vacuum): 4 to 7 s each on 16 vCPUs (AMD EPYC).", "r²SCAN+rVV10 single point with band energies, 6 runs (6 atoms, 24 k-points, cell with vacuum): from 13 s (bands at 15 k-points) to 28 s (bands at 55 k-points) on 4 vCPUs (Intel Xeon), summing to 1.8 min.", "HSE06 single point with band energies (6 atoms, 32 k-points, bands at 5 k-points, cell with vacuum): 31 s on 32 vCPUs (Intel Xeon).", "HSE06 single point with band energies (6 atoms, 108 k-points, bands at 4 k-points): 7 s on 16 vCPUs (AMD EPYC).", "r²SCAN+rVV10+SOC single point with band energies (6 atoms, 16 k-points, bands at 11 k-points, cell with vacuum): 5 s on 16 vCPUs (AMD EPYC).", "Together these used 41 vCPU-minutes."]}}